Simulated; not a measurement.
{"material": "RhSb on AlN(10-10)", "family": "contacts to nitride semiconductors", "design": {"semiconductor": "AlN", "face": "(10-10)", "contact": "RhSb"}, "name": "RhSb on AlN(10-10)", "semiconductor": "AlN", "semiconductor_face": "(10-10)", "contact": "RhSb", "contact_structure": "relaxed from COD 9009911", "contact_space_group": "Pnma", "spin": "none, so any magnetic order is left out", "terminating_element": null, "segregated_element": null, "method": "Periodic cells of alternating semiconductor and contact, each with two interfaces and its own orientation of the contact, which takes the strain. The learned potential PET-MAD chose each cell's endings and arrangement. Our DFT code then relaxed all but the semiconductor's middle in r²SCAN (PAW, 480 eV). A barrier joins r²SCAN's Fermi level to the bulk's HSE06 band edges through the electrostatic potential in that middle, with spin–orbit coupling in the valence edge. It and the interface energy are means of the cell's two interfaces. The interface energy is against the bulk semiconductor and the strained contact, whose strain energy is the learned potential's, at the chemical potentials given, which are in the middle of any range that is left free, and against the pure element for any added atoms. That with no reservoir has each cell at the potentials that favour it least, of those that the two crystals allow. A relaxation has settled once its forces are under 0.12 eV/Å and the next step promises under 0.03 eV, or once they are under 0.35 eV/Å and two steps have gained under 0.03 eV.", "check_against_measurements": {"summary": "This method failed its comparison with measurements on such contacts. Against published electron barriers of 13 contacts on GaN and AlN, it was 1.16 eV off (root mean square), though studies of n-type and p-type layers differ by more than that among themselves. Within one study, the difference between two contacts was 1.00 eV off, which is worse than the 0.42 eV of predicting none. AlGaN₂, BN, most compounds and interface energies are unchecked. That comparison came before the search was made to favour stoichiometric faces, and a rerun of most of its cases was still worse than predicting none. The calculated gaps of GaN and AlN are 3.15 and 5.61 eV, against a measured 3.43 (Liu et al., MRS Proceedings) and 6.02 (Physical Review B 82, 075208, 2010). So these values are this method's, and aren't known to be a real contact's.", "properties": {}}, "notes": ["with one cell, the barrier is that of the arrangement found, and another search could give a different one", "every interface is clean and at 0 K; the search lets the outer 3 to 4 Å of each crystal mix, which for a reactive metal can take up most or all of the contact, as that may be only 11 Å thick", "the search is short and can miss the lowest arrangement, and the barriers have no image lowering or band bending", "the k-mesh is shifted to leave out the zone's centre, so states at a band's very edge aren't sampled; a negative barrier means that the Fermi level lies in the band, and its size is rough", "VASP supplied the band edges' small steps from the k-mesh to the true extrema, and the spin–orbit shift", "in choosing the cells, any more or less N than a stoichiometric face has was priced at whichever end of the semiconductor's range of chemical potentials favours it least"], "electron_barrier_eV": 2.88, "hole_barrier_eV": 2.73, "hse06_band_gap_eV": 5.61, "interface_energy_J_per_m2": 2.41, "interface_energy_with_no_reservoir_J_per_m2": 2.41, "values_are": "means over the cells", "cells_without_a_result": 0, "barrier_standard_error_eV": 0.27, "barrier_standard_error_is": "from the 0.27 eV by which such a contact's cells usually scatter", "chemical_potentials_against_the_elements_eV": {"Al": -1.63, "N": -1.63, "Rh": -0.52, "Sb": -0.52}, "cells": [{"contact_face": "(001)", "contact_strains_percent": [6.2, -6.4], "area_angstrom2": 46.3, "formula": "Al54N54Rh20Sb20", "electron_barrier_eV": 2.88, "hole_barrier_eV": 2.73, "interface_energy_J_per_m2": 2.41, "k_mesh": [6, 4, 1], "largest_force_eV_per_angstrom": 0.079, "relaxation_settled": true, "thickest_mixed_layer_angstrom": 0.0, "contact_atoms": 40, "contact_atoms_over_3.6_angstrom_from_the_semiconductors": 28, "structure_from_the_learned_potential": {"lattice_angstrom": [[3.106, 4.974, 0.0], [-6.212, 4.974, 0.0], [0.002, 0.019, 41.063]], "species": ["Sb", "Sb", "Sb", "Sb", "Rh", "Rh", "Rh", "Rh", "Sb", "Sb", "Al", "N", "N", "Al", "Al", "N", "N", "N", "Al", "Al", "Al", "N", "Al", "N", "N", "Al", "N", "Al", "N", "N", "N", "Al", "Al", "Al", "Al", "N", "Al", "N", "Al", "N", "Al", "N", "Al", "N", "Al", "N", "Al", "N", "Al", "N", "Al", "N", "Al", "N", "Al", "N", "Al", "N", "Al", "N", "Al", "N", "Al", "N", "Al", "N", "Al", "N", "Al", "N", "Al", "N", "Al", "N", "Al", "N", "Al", "N", "Al", "N", "Al", "N", "Al", "N", "Al", "N", "Al", "N", "Al", "N", "Al", "N", "Al", "N", "Al", "Al", "Al", "N", "N", "N", "Al", "N", "Al", "N", "N", "Al", "N", "Al", "Al", "Al", "N", "N", "N", "Al", "Al", "N", "N", "Al", "Sb", "Sb", "Rh", "Rh", "Rh", "Rh", "Sb", "Sb", "Sb", "Sb", "Rh", "Rh", "Rh", "Rh", "Sb", "Sb", "Sb", "Sb", "Rh", "Rh", "Rh", "Rh", "Sb", "Sb", "Sb", "Sb", "Rh", "Rh", "Rh", "Rh"], "cartesian_positions_angstrom": [[-5.188, 6.642, -16.338], [-1.983, 4.341, -15.944], [-1.749, 8.521, -15.055], [1.209, 5.942, -14.907], [1.881, 3.396, -14.673], [-5.668, 5.742, -13.811], [-1.029, 5.535, -13.606], [-2.768, 3.105, -13.576], [-0.232, 3.102, -13.134], [-3.269, 6.758, -13.035], [-3.085, 9.934, -11.377], [-3.136, 8.015, -11.233], [-3.097, 3.046, -11.219], [-0.041, 5.137, -11.174], [-3.091, 4.866, -11.096], [0.01, 3.223, -11.065], [1.596, 5.599, -10.397], [-4.679, 5.544, -10.333], [-1.559, 7.479, -10.338], [-1.557, 2.509, -10.304], [-4.664, 7.453, -10.287], [-1.59, 5.597, -10.26], [1.567, 4.988, -8.545], [-1.556, 8.059, -8.536], [1.558, 3.089, -8.524], [-4.671, 4.976, -8.503], [-1.558, 3.08, -8.513], [-1.557, 4.977, -8.47], [0.013, 5.57, -7.637], [-0.006, 0.605, -7.633], [-3.117, 5.572, -7.616], [-3.104, 7.47, -7.616], [-0.006, 7.469, -7.618], [0.001, 2.502, -7.613], [-3.109, 4.984, -5.816], [-3.108, 3.085, -5.834], [-0.002, 0.014, -5.824], [-3.105, 8.063, -5.835], [0.006, 4.987, -5.823], [0.001, 3.089, -5.832], [-1.553, 7.475, -4.931], [-1.553, 5.576, -4.931], [1.553, 2.501, -4.931], [-4.659, 5.576, -4.931], [-1.553, 2.501, -4.931], [1.553, 5.576, -4.931], [-1.553, 4.988, -3.138], [-1.553, 3.089, -3.138], [-4.659, 4.988, -3.138], [-1.553, 8.062, -3.138], [1.553, 4.988, -3.138], [1.553, 3.089, -3.138], [-3.106, 2.501, -2.242], [0.0, 5.576, -2.242], [-3.106, 7.475, -2.242], [-3.106, 5.576, -2.242], [0.0, 2.501, -2.242], [0.0, 0.602, -2.242], [0.0, 4.988, -0.448], [0.0, 3.089, -0.448], [-3.106, 4.988, -0.448], [-3.106, 3.089, -0.448], [0.0, 0.014, -0.448], [-3.106, 8.062, -0.448], [-1.553, 2.501, 0.448], [1.553, 5.576, 0.448], [-1.553, 7.475, 0.448], [-1.553, 5.576, 0.448], [1.553, 2.501, 0.448], [-4.659, 5.576, 0.448], [1.553, 4.988, 2.242], [1.553, 3.089, 2.242], [-1.553, 4.988, 2.242], [-1.553, 3.089, 2.242], [-4.659, 4.988, 2.242], [-1.553, 8.062, 2.242], [0.0, 2.501, 3.138], [0.0, 0.602, 3.138], [-3.106, 2.501, 3.138], [0.0, 5.576, 3.138], [-3.106, 7.475, 3.138], [-3.106, 5.576, 3.138], [0.0, 0.014, 4.931], [-3.106, 8.062, 4.931], [0.0, 4.988, 4.931], [0.0, 3.089, 4.931], [-3.106, 4.988, 4.931], [-3.106, 3.089, 4.931], [1.551, 2.503, 5.825], [-4.658, 5.578, 5.834], [-1.547, 2.502, 5.824], [1.553, 5.577, 5.832], [-1.556, 7.472, 5.816], [-1.555, 5.573, 5.833], [1.556, 4.992, 7.613], [-4.655, 4.986, 7.616], [-1.557, 4.985, 7.618], [-1.562, 8.061, 7.616], [1.55, 3.094, 7.633], [-1.537, 3.085, 7.637], [-0.002, 7.467, 8.471], [-0.003, 5.57, 8.512], [-3.116, 7.466, 8.503], [0.008, 0.605, 8.525], [-3.108, 5.576, 8.535], [0.017, 2.504, 8.545], [-3.14, 3.114, 10.26], [-3.108, 9.944, 10.288], [-0.002, 5.0, 10.304], [-3.108, 4.997, 10.338], [-3.123, 8.035, 10.334], [0.048, 3.115, 10.397], [1.565, 5.716, 11.062], [-1.536, 7.359, 11.096], [-1.59, 2.656, 11.173], [-1.54, 5.538, 11.218], [-4.685, 5.531, 11.235], [-4.635, 7.45, 11.376], [-4.811, 4.279, 13.041], [1.322, 5.594, 13.13], [-1.215, 5.587, 13.577], [-2.573, 3.05, 13.606], [-4.105, 8.24, 13.806], [0.331, 0.93, 14.666], [-0.337, 3.472, 14.918], [-3.3, 6.05, 15.055], [-0.427, 6.84, 15.945], [-3.631, 9.15, 16.335], [-4.285, 4.597, 17.032], [-1.126, 2.045, 17.03], [-2.558, 6.937, 17.555], [0.338, 4.619, 17.494], [-2.076, 4.235, 18.328], [-5.101, 6.826, 18.315], [-1.789, 8.528, 19.479], [1.301, 6.054, 19.456], [-1.159, 5.809, 20.207], [1.959, 3.351, 20.286], [-2.711, 3.322, 20.854], [0.409, 0.862, 20.779], [-3.342, 6.046, 21.587], [-0.254, 3.572, 21.612], [-0.523, 6.722, 22.737], [-3.549, 9.314, 22.753], [-4.11, 4.447, 23.505], [-1.218, 2.141, 23.57], [-2.732, 7.082, 24.033], [0.427, 4.537, 24.038]]}, "structure_relaxed_in_r2scan": {"lattice_angstrom": [[3.106, 4.974, 0.0], [-6.212, 4.974, 0.0], [-0.023, -0.049, 41.085]], "species": ["Sb", "Sb", "Sb", "Sb", "Rh", "Rh", "Rh", "Rh", "Sb", "Sb", "Al", "N", "N", "Al", "Al", "N", "N", "N", "Al", "Al", "Al", "N", "Al", "N", "N", "Al", "N", "Al", "N", "N", "N", "Al", "Al", "Al", "Al", "N", "Al", "N", "Al", "N", "Al", "N", "Al", "N", "Al", "N", "Al", "N", "Al", "N", "Al", "N", "Al", "N", "Al", "N", "Al", "N", "Al", "N", "Al", "N", "Al", "N", "Al", "N", "Al", "N", "Al", "N", "Al", "N", "Al", "N", "Al", "N", "Al", "N", "Al", "N", "Al", "N", "Al", "N", "Al", "N", "Al", "N", "Al", "N", "Al", "N", "Al", "N", "Al", "Al", "Al", "N", "N", "N", "Al", "N", "Al", "N", "N", "Al", "N", "Al", "Al", "Al", "N", "N", "N", "Al", "Al", "N", "N", "Al", "Sb", "Sb", "Rh", "Rh", "Rh", "Rh", "Sb", "Sb", "Sb", "Sb", "Rh", "Rh", "Rh", "Rh", "Sb", "Sb", "Sb", "Sb", "Rh", "Rh", "Rh", "Rh", "Sb", "Sb", "Sb", "Sb", "Rh", "Rh", "Rh", "Rh"], "cartesian_positions_angstrom": [[-5.084, 6.733, -16.307], [-1.937, 4.39, -16.0], [-1.703, 8.592, -15.108], [1.317, 6.049, -14.984], [1.887, 3.522, -14.589], [-5.544, 5.751, -13.762], [-0.86, 5.462, -13.666], [-2.711, 3.122, -13.602], [-0.206, 3.037, -13.092], [-3.129, 6.775, -13.081], [-3.087, 9.935, -11.386], [-3.123, 8.007, -11.238], [-3.106, 3.079, -11.181], [-0.052, 5.145, -11.214], [-3.131, 4.895, -11.096], [0.006, 3.237, -11.037], [1.587, 5.605, -10.399], [-4.704, 5.551, -10.3], [-1.558, 7.485, -10.331], [-1.567, 2.52, -10.309], [-4.662, 7.454, -10.298], [-1.6, 5.604, -10.264], [1.561, 4.993, -8.57], [-1.562, 8.06, -8.515], [1.56, 3.092, -8.518], [-4.683, 4.978, -8.505], [-1.561, 3.084, -8.499], [-1.56, 4.981, -8.493], [0.009, 5.571, -7.637], [-0.016, 0.607, -7.625], [-3.12, 5.572, -7.613], [-3.109, 7.471, -7.619], [-0.008, 7.471, -7.622], [-0.001, 2.506, -7.622], [-3.109, 4.984, -5.824], [-3.108, 3.085, -5.825], [-0.005, 0.015, -5.832], [-3.106, 8.063, -5.825], [0.005, 4.988, -5.835], [0.001, 3.09, -5.826], [-1.553, 7.475, -4.931], [-1.553, 5.576, -4.931], [1.553, 2.501, -4.931], [-4.659, 5.576, -4.931], [-1.553, 2.501, -4.931], [1.553, 5.576, -4.931], [-1.553, 4.988, -3.138], [-1.553, 3.089, -3.138], [-4.659, 4.988, -3.138], [-1.553, 8.062, -3.138], [1.553, 4.988, -3.138], [1.553, 3.089, -3.138], [-3.106, 2.501, -2.242], [0.0, 5.576, -2.242], [-3.106, 7.475, -2.242], [-3.106, 5.576, -2.242], [0.0, 2.501, -2.242], [0.0, 0.602, -2.242], [0.0, 4.988, -0.448], [0.0, 3.089, -0.448], [-3.106, 4.988, -0.448], [-3.106, 3.089, -0.448], [0.0, 0.014, -0.448], [-3.106, 8.062, -0.448], [-1.553, 2.501, 0.448], [1.553, 5.576, 0.448], [-1.553, 7.475, 0.448], [-1.553, 5.576, 0.448], [1.553, 2.501, 0.448], [-4.659, 5.576, 0.448], [1.553, 4.988, 2.242], [1.553, 3.089, 2.242], [-1.553, 4.988, 2.242], [-1.553, 3.089, 2.242], [-4.659, 4.988, 2.242], [-1.553, 8.062, 2.242], [0.0, 2.501, 3.138], [0.0, 0.602, 3.138], [-3.106, 2.501, 3.138], [0.0, 5.576, 3.138], [-3.106, 7.475, 3.138], [-3.106, 5.576, 3.138], [0.0, 0.014, 4.931], [-3.106, 8.062, 4.931], [0.0, 4.988, 4.931], [0.0, 3.089, 4.931], [-3.106, 4.988, 4.931], [-3.106, 3.089, 4.931], [1.548, 2.501, 5.832], [-4.659, 5.576, 5.825], [-1.548, 2.501, 5.834], [1.554, 5.576, 5.826], [-1.556, 7.47, 5.823], [-1.555, 5.571, 5.825], [1.551, 4.989, 7.622], [-4.663, 4.981, 7.619], [-1.562, 4.982, 7.622], [-1.569, 8.055, 7.612], [1.536, 3.091, 7.624], [-1.545, 3.081, 7.636], [-0.008, 7.464, 8.492], [-0.009, 5.567, 8.499], [-3.131, 7.461, 8.504], [0.005, 0.602, 8.517], [-3.116, 5.57, 8.514], [0.006, 2.502, 8.569], [-3.154, 3.111, 10.263], [-3.112, 9.935, 10.296], [-0.017, 5.0, 10.307], [-3.114, 4.992, 10.331], [-3.154, 8.031, 10.299], [0.031, 3.112, 10.398], [1.556, 5.716, 11.037], [-1.579, 7.374, 11.092], [-1.608, 2.65, 11.214], [-1.556, 5.559, 11.18], [-4.68, 5.513, 11.237], [-4.643, 7.44, 11.383], [-4.695, 4.274, 13.076], [1.338, 5.508, 13.092], [-1.166, 5.59, 13.599], [-2.427, 2.96, 13.662], [-4.005, 8.218, 13.762], [0.322, 1.009, 14.595], [-0.251, 3.537, 14.981], [-3.268, 6.08, 15.104], [-0.399, 6.852, 15.995], [-3.548, 9.187, 16.306], [-4.26, 4.673, 17.106], [-1.093, 2.046, 17.009], [-2.528, 6.984, 17.604], [0.427, 4.578, 17.511], [-2.021, 4.276, 18.329], [-5.075, 6.875, 18.338], [-1.774, 8.597, 19.505], [1.32, 6.115, 19.446], [-1.131, 5.861, 20.218], [1.956, 3.426, 20.265], [-2.686, 3.374, 20.864], [0.403, 0.938, 20.816], [-3.328, 6.105, 21.575], [-0.234, 3.622, 21.635], [-0.472, 6.756, 22.752], [-3.527, 9.357, 22.742], [-4.086, 4.49, 23.477], [-1.129, 2.078, 23.569], [-2.716, 7.153, 23.969], [0.454, 4.519, 24.073]]}}], "run_times": ["structure search with the learned potential PET-MAD (148 atoms): 659 s on 16 vCPUs (AMD EPYC).", "r²SCAN relaxation in our DFT code (148 atoms): 190 s on 16 vCPUs (Intel Xeon).", "r²SCAN single point in our DFT code (148 atoms): 825 s on 16 vCPUs (Intel Xeon)."]}